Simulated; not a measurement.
{"formula": "Ba2AuSn", "space_group": "P4/mmm", "property": "relaxed structure and formation energy", "method": {"name": "r²SCAN", "program": "our DFT code", "known_error": "On alloys and other crystals with few anions or none in our tests, it missed measured formation enthalpies by 0.05 eV per atom and volumes by 1.5% on average. Its competing phases and elements may have used any of our builds. Put on one zero, their energies agreed within 0.13 meV per atom in nine of ten, but about one magnetic run in fifty ended in another state."}, "notes": ["A learned potential took the relaxation's first steps, and DFT finished it. No distortion of lower symmetry was looked for, except any that an order of spins or orbitals brings, so the crystal may be unstable against one.", "The values with spin–orbit coupling rest on a further run, with no atom moved. All the others leave it out. In our tests on six compounds, our DFT code and VASP differed by 0.01 eV per atom on average in the coupling's effect on the formation energy.", "The hull is built from a list of measured and predicted phases of these elements, in the same method. Most of those were relaxed by a learned potential and then loosely by DFT, which in a few left the potential's cell as it was.", "In our tests the cohesive energies of 22 transition metals missed by 0.4 eV per atom on average, and a compound carries its elements' errors in proportion.", "The states at the Fermi level are averaged over about 0.1 eV.", "The formation energy is relative to bcc Ba, fcc Au and grey Sn.", "Our list of phases has no other structure of this formula, so none was compared.", "r²SCAN puts grey tin, the reference for Sn, about 0.1 eV per atom too far below white tin, the metal (against the real difference in Mehl et al., arXiv:2010.07168). So a metal's formation energy can be about 0.1 eV too high for each Sn atom, as our fit to measured intermetallics also finds, with a wide scatter. That changes its energy above the hull only where elemental Sn is a competing phase."], "structure": {"cell": {"a": 4.005, "c": 8.66}, "sites": [["Ba", "2g", 0, 0, 0.2368], ["Au", "1c", 0.5, 0.5, 0], ["Sn", "1d", 0.5, 0.5, 0.5]], "relaxed_in": "r²SCAN", "before_relaxation": {"source": "a calculated one from the Alexandria database", "space_group": "P4/mmm", "cell": {"a": 4.015, "c": 8.787}, "sites": [["Ba", "2g", 0, 0, 0.2345], ["Au", "1c", 0.5, 0.5, 0], ["Sn", "1d", 0.5, 0.5, 0.5]]}}, "values": {"formation_energy_eV_per_atom": -0.736, "energy_above_hull_meV_per_atom": 82, "cohesive_energy_eV_per_atom": 3.43, "band_gap_eV": 0.0, "states_at_fermi_level_per_eV_per_atom": 0.58, "unenhanced_sommerfeld_coefficient_mJ_per_K2_per_mol_of_atoms": 1.37, "density_g_per_cm3": 7.06, "volume_Å3_per_atom": 34.73, "magnetic_order": "none", "formation_energy_with_spin_orbit_eV_per_atom": -0.725, "band_gap_with_spin_orbit_eV": 0.0, "states_at_fermi_level_with_spin_orbit_per_eV_per_atom": 0.6, "dimensions_of_bonding": 3, "is_polar": false, "nearest_neighbours_Å": {"Ba–Au": 3.5, "Ba–Sn": 3.64}, "neighbours": {"Ba": "4 Au at 3.50 Å, 4 Sn at 3.64 Å and 5 Ba (4 at 4.01 and 1 at 4.10 Å)", "Au": "8 Ba at 3.50 Å", "Sn": "8 Ba at 3.64 Å"}, "lowest_mixture_of_other_formulas": [{"formula": "BaAu", "space_group": "Pnma", "share_of_atoms": 0.5, "formation_energy_eV_per_atom": -0.789, "structure_is_from": "the Materials Project"}, {"formula": "BaSn", "space_group": "Cmcm", "share_of_atoms": 0.5, "formation_energy_eV_per_atom": -0.846, "structure_is_from": "the Materials Project"}], "energy_above_that_mixture_meV_per_atom": 82}, "notes_on_the_results": {"notes": ["No lower state came from starting with parallel or opposed spins."]}, "run_times": {"relaxation_and_ground_state": ["The learned potential PET-MAD, first guess at the structure, which DFT may not use (4 atoms): 10 s on 4 vCPUs (Intel Xeon).", "Our DFT code, r²SCAN single point, 8 runs: from 6 s (4 atoms, 256 k-points, light settings) to 17 s (8 atoms, 128 k-points, spin-polarised, light settings) on 4 vCPUs (AMD EPYC), summing to 92 s.", "Our DFT code, r²SCAN relaxation (4 atoms, 294 k-points, 4 steps): 11 s on 4 vCPUs (AMD EPYC).", "Our DFT code, r²SCAN relaxation (4 atoms, 1,568 k-points, 4 steps): 14 s on 16 vCPUs (AMD EPYC).", "Our DFT code, r²SCAN single point with band energies (4 atoms, 294 k-points, bands at 160 k-points): 11 s on 4 vCPUs (AMD EPYC).", "Our DFT code, r²SCAN single point with density of states (4 atoms, 1,000 k-points): 27 s on 4 vCPUs (AMD EPYC).", "Our DFT code, r²SCAN+SOC single point with density of states (4 atoms, 1,000 k-points): 16 s on 16 vCPUs (AMD EPYC).", "Together these used 18 vCPU-minutes."]}}